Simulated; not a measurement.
{"formula": "Ag2Nb4O11", "space_group": "R3c", "property": "large polarons", "method": {"name": "r²SCAN, by Fröhlich's model and Feynman's solution of it, from the band masses, the Born charges and the vibrations at Γ", "program": "dft", "known_error": "In our tests on six simple semiconductors and halides, the electrons' coupling lay within 20% of the value that follows from measurements in five (listed by Devreese, arXiv:cond-mat/0004497) and was half of it in CuCl (whose measured phonon we took from memory), and holes, edges of d or f bands and compounds of Pb, Bi or Po weren't tested."}, "notes": ["Masses are in electron masses, at the polar phonons' energy from each band edge, and α is the Fröhlich coupling. The model leaves out short-range forces, which can trap a carrier whatever its α.", "Here k is in the reciprocal vectors of the cell that is given.", "The remaining notes are on the crystal's structure and ground state.", "A measured crystal that otherwise matches it is reported with a distortion to a lower symmetry, which the calculated one lacks.", "r²SCAN puts Cu's and Ag's filled d levels too high, so such a compound's gap is typically 0.8 to 1.5 eV too narrow, and can close."], "caution": "Some of these results are doubtful; see the notes after them.", "values": {"electron_frohlich_coupling": 3.27, "electron_polaron_binding_meV": 237, "electron_polaron_mass_m_e": null, "hole_frohlich_coupling": null, "hole_polaron_binding_meV": null, "hole_polaron_mass_m_e": null, "mean_longitudinal_polar_phonon_meV": 70}, "structure": {"cell": {"a": 6.208, "c": 37.245}, "sites": [["Ag", "6a", 0, 0, 0], ["Ag", "6a", 0, 0, 0.1585], ["Nb", "6a", 0, 0, 0.3272], ["Nb", "18b", 0.0038, 0.3663, 0.0795], ["O", "6a", 0, 0, 0.2405], ["O", "6a", 0, 0, 0.4263], ["O", "18b", 0.0356, 0.2772, 0.3634], ["O", "18b", 0.0833, 0.3878, 0.4685], ["O", "18b", 0.0856, 0.4176, 0.2484]], "relaxed_in": "r²SCAN", "starting_structure": "a calculated one from the Materials Project"}, "ground_state": {"method": "r²SCAN", "program": "dft", "energy_above_hull_meV_per_atom": 5, "magnetic_order": "none"}, "notes_on_the_results": {"notes": ["ε∞ is 6.09 and ε₀ is 64.4, and 1/ε∞ − 1/ε₀, as a mean over directions, is 0.149. The longitudinal polar modes that screen most lie between 32 and 97 meV. One mean stands for them only roughly.", "Electrons, at a point near k = (0.2, 0.2, 0): the conductivity mass is 2.1, and α uses ⟨√m⟩² = 2.2. Summed over the polar modes, α is 3.27, and with a mean phonon of 69 meV the length √(ħ/2mω) is 4.9 Å. The polaron is bound by 237 meV, and its mass is 6.2. With the band's anisotropy, the coupling adds to the polaron's mass, to first order, as α = 4.63 would in a round band. By direction and band, the masses run from about 0.97 to 12 or more, so one mass stands for them only roughly. So heavy a carrier, with so short a length, may really be a small polaron, which this model doesn't describe. The band is no ellipsoid, and by a rough estimate its warping could change the polaron's mass by over a fifth. So the polaron's mass counts as no value.", "Holes, at a point near k = (0.11, 0.11, 0): the conductivity mass is 6.8, and α uses ⟨√m⟩² = 8.1. Summed over the polar modes, α is 6.22, and with a mean phonon of 69 meV the length √(ħ/2mω) is 2.6 Å. The polaron is bound by 482 meV, and its mass is 110. With the band's anisotropy, the coupling adds to the polaron's mass, to first order, as α = 9.21 would in a round band. By direction and band, the masses run from about 2.1 to 33 or more, so one mass stands for them only roughly. The polaron's binding and mass are unsure, since so strongly coupled a carrier may well trap itself and hop, which a large polaron's model doesn't describe. Many carriers would lie further from the edge than the band was followed, so the conductivity mass and the polaron's mass are rough. None of these numbers for the holes counts as a value, since in some directions their band turns back short of the energy at which its mass is fitted, so that the fitted masses jump from one direction to the next.", "Each band within 0.12 eV of an edge is calculated out to 0.4 Å⁻¹ from it, and interpolated smoothly between the calculated directions. The conductivity mass is from the carriers' mean squared speed in those bands, by Boltzmann's weights. Their kT is set to two fifths of the phonons' energy, so that a parabolic band's current would be carried at that energy.", "For the coupling and the range of masses, a band is taken as a parabola in each direction, which understates α and the polaron's mass where it flattens further out. Where it doesn't reach the phonons' energy, the parabola is fitted where it comes nearest to that, and is rough. In the coupling, a split-off band counts by its Boltzmann factor at 300 K, or is left out if it's over 0.04 eV away and flat in some direction. A polaron's mass is the conductivity mass times the factor that Feynman's whole solution gives for the ellipsoid that best fits its band.", "In this method a strain lowers the structure's energy, so it is mechanically unstable, and these values are for it undistorted."]}, "run_times": {"this_property": ["r²SCAN DFPT Γ-point phonons, permittivity and Born charges with their ground state (34 atoms, 49 k-points, further k-points of its own for the field's response): 4.0 min on 16 vCPUs (Intel Xeon).", "r²SCAN single point with band energies, 2 runs (34 atoms, 32 k-points, bands at 197 k-points): 99 s to 2.0 min each on 16 vCPUs (Intel Xeon).", "r²SCAN single point with band energies, 3 runs (34 atoms, 32 k-points): from 26 s (bands at 1 k-point) to 31 s (bands at 3 k-points) on 4 vCPUs (Intel Xeon), summing to 84 s.", "Together these used 2.2 vCPU-hours."]}}